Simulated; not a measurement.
{"formula": "Sr5Zr3F22", "space_group": "P2_12_12", "property": "orbital make-up of the electronic states", "method": {"name": "r²SCAN, with Löwdin's projections of the states", "program": "our DFT code", "known_error": "In our tests on 61 crystals, our DFT code and VASP agreed within 0.05 eV on a centre and 1 point on a share nine times in ten, but another choice of orbitals often changes a share by 10 to 60% of itself, and typically moves a centre by 0.1 eV, or by 0.3 for an early metal's d and 0.7 for a metal's p."}, "notes": ["Our DFT code projects the states on free atoms' orbitals, made orthogonal by Löwdin's method, and our own script averages over energy, so counts and shares are approximate.", "A shell's centre is the mean energy of the middle 80% of its filled states, over all its element's atoms, and its marks are the means around their 10% and 90% points. Its count includes its share of the bonds, so a formally empty shell has one too.", "What a shell has below the lowest energy that is counted, as in the 2s bands of N, O and F, is left out, so its count can be short.", "Energies are from the valence-band top, and states are counted down to −12 eV. A shell may have gaps between its marks, so its centre is a mean and needn't be a level. Weight in a distant band can pull a mark far out, and the centre too.", "The shares of the highest filled and the lowest empty state are means over any states that are degenerate with them. Those within 0.3 eV can differ, since a flatter band nearby can outweigh that state.", "The rest of the states lies in shells that aren't named, such as most elements' outer s, or in no orbital, as between the atoms. Most metals' empty p shells aren't projected on, so their neighbours' counts and shares take in part of that weight.", "The empty d shell of Sr is projected on for the shares, and not for the counts.", "The d shell of Sr is wide enough to take in part of the neighbours' states, so its weight in the filled states can be too high.", "The remaining notes are on the crystal's structure and ground state.", "The gap of a halide in r²SCAN is typically 25 to 35% too narrow, by our tests."], "structure": {"cell": {"a": 7.643, "b": 10.334, "c": 10.256}, "sites": [["Sr", "2a", 0, 0, 0.0216], ["Sr", "2a", 0, 0, 0.461], ["Sr", "2b", 0, 0.5, 0.9371], ["Sr", "4c", 0.2358, 0.7058, 0.2529], ["Zr", "2b", 0, 0.5, 0.5386], ["Zr", "4c", 0.2463, 0.788, 0.7751], ["F", "4c", 0.0112, 0.7987, 0.8759], ["F", "4c", 0.0281, 0.3425, 0.1237], ["F", "4c", 0.0639, 0.158, 0.2923], ["F", "4c", 0.0672, 0.8471, 0.635], ["F", "4c", 0.088, 0.3895, 0.3702], ["F", "4c", 0.0906, 0.6104, 0.7073], ["F", "4c", 0.2121, 0.3916, 0.6005], ["F", "4c", 0.2139, 0.6069, 0.4735], ["F", "4c", 0.2163, 0.9832, 0.8313], ["F", "4c", 0.2369, 0.8873, 0.1143], ["F", "4c", 0.2409, 0.1541, 0.0737]], "relaxed_in": "r²SCAN", "starting_structure": "a measured one from the Crystallography Open Database"}, "values": {"filled_shells": {"Zr 4d": {"electrons_per_atom": 1.4, "centre_eV": -3.05, "lower_mark_eV": -3.6, "upper_mark_eV": -2.1}, "F 2p": {"electrons_per_atom": 5.6, "centre_eV": -1.61, "lower_mark_eV": -3.2, "upper_mark_eV": -0.4}}, "shares_within_0.3_eV_of_the_valence_band_top_percent": {"F 2p": 97, "Sr 4d": 1, "the rest": 1}, "shares_within_0.3_eV_of_the_conduction_band_bottom_percent": {"Zr 4d": 85, "F 2p": 11, "Sr 4d": 1, "the rest": 3}, "shares_of_the_highest_filled_state_percent": {"F 2p": 98, "Sr 4d": 1, "the rest": 1}, "shares_of_the_lowest_empty_state_percent": {"Zr 4d": 87, "F 2p": 10, "the rest": 2}}, "ground_state": {"method": "r²SCAN", "program": "our DFT code", "energy_above_hull_meV_per_atom": 0, "magnetic_order": "none"}, "run_times": {"this_property": ["Our DFT code, r²SCAN single point with density of states, 2 runs (60 atoms, 36 k-points, 288-point k-mesh for the density of states): 8.7 to 9.2 min each on 16 vCPUs (AMD EPYC).", "Of these, the runs added for the analysis of the shells (methods run: r²SCAN) used 2.3 vCPU-hours.", "Of these, the runs added for the analysis of the band edges (methods run: r²SCAN) used 2.5 vCPU-hours.", "A calculation may also rest on runs that weren't added for it."]}}